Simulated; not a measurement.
{"formula": "NiSn(BO3)2", "space_group": "R-3", "property": "relaxed structure and formation energy", "method": {"name": "r²SCAN+U (U = 2.4 eV on Ni)", "program": "dft", "known_error": "On oxides and halides with a U in our tests, it missed measured formation enthalpies by 0.03 eV per atom and volumes by 1% on average. Its competing phases and elements may have used any of our builds. Put on one zero, their energies agreed within 0.13 meV per atom in nine of ten, but about one magnetic run in fifty ended in another state."}, "notes": ["A learned potential took the relaxation's first steps, and DFT finished it. No distortion of lower symmetry was looked for, except any that an order of spins or orbitals brings, so the crystal may be unstable against one.", "The values with spin–orbit coupling rest on a further run, with no atom moved and the spins started along c. All the others leave it out.", "The hull is built from a list of measured and predicted phases of these elements, in the same method. Most of those were relaxed by a learned potential and then loosely by DFT, which in a few left the potential's cell as it was.", "The energies of the metals with a U, and of O₂, F₂ and Cl₂, each have a shift that is fitted to measured formation enthalpies.", "Our list of phases has no other structure of this formula, so none was compared.", "In our tests on oxides of divalent Mn or Ni, the gap in r²SCAN with a U was mostly too narrow, by up to 1.8 eV.", "r²SCAN+U can choose the wrong magnetic order, or give one to a crystal that really has none."], "caution": "Some of these results are doubtful; see the notes after them.", "structure": {"cell": {"a": 4.707, "c": 14.809}, "sites": [["Ni", "3a", 0, 0, 0], ["Sn", "3b", 0, 0, 0.5], ["B", "6c", 0, 0, 0.2495], ["O", "18f", -0.0016, 0.2915, 0.7509]], "relaxed_in": "r²SCAN+U (U = 2.4 eV on Ni)", "before_relaxation": {"source": "a calculated one from the Open Quantum Materials Database", "space_group": "R-3", "cell": {"a": 4.717, "c": 14.758}, "sites": [["Ni", "3a", 0, 0, 0], ["Sn", "3b", 0, 0, 0.5], ["B", "6c", 0, 0, 0.2499], ["O", "18f", 0.0024, 0.2941, 0.7503]]}}, "values": {"formation_energy_eV_per_atom": -2.203, "energy_above_hull_meV_per_atom": 0, "band_gap_eV": 3.97, "gap_is_direct": false, "least_direct_gap_eV": 4.28, "density_g_per_cm3": 5.17, "volume_Å3_per_atom": 9.47, "magnetic_order": "ferromagnetic", "kind_of_order_is_decided_in_this_method": false, "net_moment_μB_per_formula_unit": 2.0, "formation_energy_with_spin_orbit_eV_per_atom": -2.201, "band_gap_with_spin_orbit_eV": 3.97, "dimensions_of_bonding": 3, "is_polar": false, "nearest_neighbours_Å": {"B–O": 1.38, "Sn–O": 2.07, "Ni–O": 2.09}, "neighbours": {"Ni": "6 O at 2.09 Å [NiO₆ octahedron]", "Sn": "6 O at 2.07 Å [SnO₆ octahedron]", "B": "3 O at 1.38 Å", "O": "1 B at 1.38 Å, 1 Sn at 2.07 Å and 1 Ni at 2.09 Å"}, "shortest_distances_of_other_pairs_Å": {"Ni–Sn": 3.67}, "lowest_mixture_of_other_formulas": [{"formula": "NiB4O7", "space_group": "P6_522", "share_of_atoms": 0.533, "formation_energy_eV_per_atom": -2.418, "structure_is_from": "OQMD"}, {"formula": "SnO2", "space_group": "P4_2/mnm", "share_of_atoms": 0.267, "formation_energy_eV_per_atom": -1.968, "structure_is_from": "the Materials Project"}, {"formula": "Ni5SnO4(BO3)2", "space_group": "Pnma", "share_of_atoms": 0.2, "formation_energy_eV_per_atom": -1.795, "structure_is_from": "the Materials Project"}], "energy_above_that_mixture_meV_per_atom": -30}, "notes_on_the_results": {"notes": ["Another state ties with parallel spins, which are shown by convention.", "The lowest orders that were compared lie within 1 meV per magnetic atom of each other, so in this method the crystal would order only below about 10 K, if at all, unless other pairs of spins couple more strongly.", "Through its 6 O, Ni shares corners with 6 Sn and 6 B. Through its 6 O, Sn shares corners with 6 Ni and 6 B. Through its 3 O, B shares corners with 3 Ni and 3 Sn.", "The formation energy is relative to Ni's fitted energy, grey Sn, α-rhombohedral B and O₂'s fitted energy.", "The relaxed crystal is itself among the listed phases, one from OQMD.", "The magnetic order is undecided, since the lowest states are too close to rank with confidence.", "The gap depends on the order: in r²SCAN+U and on the same k-points, another state, with opposed spins and no net moment, has a gap that is 0.15 eV wider.", "Occupations of the d shells' natural orbitals, out of 1 for each spin, with U = 2.4 eV on Ni: Ni, majority 1.00 × 5 and minority 1.00 × 3, 0.12 × 2.", "The band gap is indirect, from the zone-boundary point k = (0, 0.5, 1) to Γ. Both edges of the gap belong to the majority spin. The least direct gap within one spin lies at Γ. Here k is in the reciprocal axes of the conventional cell."]}, "run_times": {"relaxation_and_ground_state": ["The learned potential PET-OMat, first guess at the structure, which DFT may not use (10 atoms): 9 s on 4 vCPUs (Intel Xeon).", "r²SCAN+U single point, 11 runs: from 5 s (10 atoms, 100 k-points, spin-polarised) to 26 s (20 atoms, 256 k-points, spin-polarised) on 4 vCPUs, summing to 2.4 min.", "r²SCAN+U relaxation (10 atoms, 100 k-points, spin-polarised, 5 steps): 19 s on 4 vCPUs (Intel Xeon).", "r²SCAN+U single point with band energies, 3 runs (10 atoms, spin-polarised): from 12 s (81 k-points, bands at 15 k-points) to 22 s (8×8×8 k-mesh, bands at 31 k-points) on 4 vCPUs, summing to 52 s.", "r²SCAN+U+SOC single point with band energies (10 atoms, 81 k-points, bands at 15 k-points): 44 s on 4 vCPUs (Intel Xeon 6975P-C).", "Together these used 18 vCPU-minutes."]}}